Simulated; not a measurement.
{"film": "amorphous In–Ga–Zn oxide (In:Ga:Zn = 1:4:1)", "defect": "an oxygen vacancy", "method": "Plane-wave PAW DFT in VASP 6.6.1, with the potentials In_d, Ga_d_GW, Zn, O and H, at 450 eV, in a periodic amorphous cell of about 72 metal atoms, made self-consistent at the one k-point (¼, ¼, ¼). Each run begins with a rough one in PBEsol, which in a charged cell gives a BRMIX warning, as it starts from neutral atoms. Every run is a single point at a structure that r²SCAN relaxed in our DFT code, in a cell that a learned potential had quenched. A defect's structure is a minimum from a search about one site. It needn't be the lowest there, nor its charge the stable one. The cell has one defect for about 100 O, and a uniform background cancels any charge. Its O are matched to the perfect film's by the least movement, which also names any vacant site, and a distance from the defect is from the nearest of that site and its H. r²SCAN and LAK are meta-GGAs, and HSE06 is a screened hybrid. A hyperfine coupling, as ESR or ENDOR sees it, is between the cell's one unpaired electron and a nucleus, with the atoms at rest, scalar relativity and no spin–orbit coupling. It has an isotropic (Fermi contact) part and a dipolar one, and its principal values include both. The core's polarisation is included for O, and left out for the metals. The nuclear g-factors are 5.586 for ¹H, −0.758 for ¹⁷O, 1.231 for ¹¹⁵In, 1.344 for ⁶⁹Ga and 0.350 for ⁶⁷Zn, from PySCF's table. An atom's spin is that within its own sphere, so the atoms' spins add up to less than one, and H's small sphere holds only about 37% of a neutral H atom's. The spread is the share of the atoms over which the spin lies, by the participation ratio of their spins' sizes. The pattern's standard deviation is that in field of all the ESR lines together, resolved splittings included, from the couplings of all the cell's In, Ga and H, taken as those isotopes, over all directions, at a g of 2 and in a much greater field. It isn't one line's width, and where one nucleus gives most of it, ESR may see separate lines. In, Ga and Zn count as bonded to O within 2.65, 2.35 and 2.5 Å, and to H within 2.45, 2.2 and 2.25, and H to O within 1.3.", "film's_making": "The film is modelled by 8 cubic, periodic and stoichiometric cells of 174 atoms, with no surface and no hydrogen of their own. A learned potential cooled each from a melt, at 10 K/ps from 1,900 to 700 K, at no pressure. r²SCAN relaxed the cells to zero pressure, though a cube keeps a shear stress of about 1 GPa, and aged them: it put a vacancy (neutral, and +2) or a proton at each O, or a hydride beside each metal atom, relaxed, undid that and relaxed again, and kept any form that was over 0.04 eV lower with no O–O or metal–metal bond. A wider search can still find lower ones. A sputtered or ALD film isn't made so, and its structure may differ.", "known_errors": "Such a form is almost never the stable one, and many sites have none. Of about 2,100, 99% lay over the mean of the two neighbouring charges in HSE06, and a neutral H atom by 1.7 to 3.2 eV. In eight small radicals in r²SCAN, each element's largest principal values were on average within 3% of those of PySCF with all electrons. In another, whose spin lies in a p orbital of O, r²SCAN's isotropic part there was 50% too large, and HSE06's 4%. At a Zn with spin in its d shell, the core's term that is left out can exceed the isotropic coupling. In six defects' cells in r²SCAN, four k-points moved the largest isotropic coupling by at most 3%, though in three the gap closed, so a larger cell, which wasn't tried, might not hold the electron so. LAK's and HSE06's values are at r²SCAN's structure, and would differ at their own. No second code has repeated a film.", "lab_check": "Against the largest principal values at ten nuclei, of interstitial Zn in ZnSe, H in CaF₂, muonium in MgO and the radicals ZnH, GaO and InO, HSE06's median miss was 5%, with eight within 30%, which passes our bars of 15% and three quarters. r²SCAN's was 5%, and LAK's 6%. But the only Ga and In among them, in GaO and InO, were 46 and 68% too small in HSE06, 30 and 44% in r²SCAN, and 10 and 12% in LAK. We found no measured coupling of a vacancy, or in a film.", "series": "Hyperfine couplings: oxygen vacancies in amorphous In–Ga–Zn oxide (In:Ga:Zn = 1:4:1)", "cell": {"name": "cell 8, site 73", "atoms_with_no_defect": "In12 Ga48 Zn12 O102", "side_Å": 12.8, "film's_density_g/cm³": 5.53}, "charge": "+1", "metals_about_the_vacant_site_in_the_perfect_film": "InGa2", "atoms_within_4_Å_of_the_defect_or_described_below,_by_their_numbers_in_this_cell,_xyz_in_Å": "the vacant site: 0.00 0.00 0.00; Ga 43: -1.63 -0.27 0.58; Ga 32: 1.37 1.04 1.02; O 79: 1.40 1.93 -0.65; O 114: 2.42 -0.47 0.75; O 115: 0.69 0.59 2.66; O 138: -2.65 0.49 -0.79; O 163: -0.75 -0.97 -2.58; O 100: -2.09 -2.04 0.10; O 128: -2.15 0.99 1.90; In 8: 1.29 -0.82 -2.71; Ga 35: -1.91 0.44 -2.51; Zn 65: 1.84 -2.13 1.77; O 151: 0.14 -2.97 1.71; O 167: -0.96 1.97 -2.76; O 80: 2.10 -2.36 -1.60; In 4: -0.09 3.31 -1.28; Ga 50: -0.87 -3.47 0.31; O 97: -1.91 3.26 -0.15; O 131: 2.62 2.33 1.51; O 78: -1.66 -1.25 3.31; Ga 15: -2.97 2.43 1.11; Ga 37: -4.44 0.98 -1.39; Ga 52: -3.93 -2.11 -0.28", "electrons": "one more than O²⁻, OH⁻, H⁻ and H₂ need", "spin's_spread": {"r²SCAN": 0.028, "LAK": 0.028, "HSE06": 0.025}, "atom_with_the_most_spin_in_its_sphere": {"r²SCAN": "Ga 43", "LAK": "Ga 43", "HSE06": "Ga 43"}, "nuclei,_which_are_any_H_and_the_atoms_with_the_most_spin_or_contact_density": [{"nucleus": "⁶⁹Ga of atom 43", "neighbours": "O at 1.87, 1.89 and 1.90 Å; nearest metal Ga at 3.06 Å", "from_the_defect_Å": 1.75, "in_the_perfect_film": "O at 1.81, 1.86, 1.87 and 1.88 Å; nearest metal Ga at 3.01 Å", "moved_from_there_Å": 0.1, "spin_in_s,_p_and_d": {"r²SCAN": "0.141 0.112 0.008", "LAK": "0.143 0.109 0.007", "HSE06": "0.145 0.113 0.011"}, "isotropic_coupling_MHz": {"r²SCAN": 2760, "LAK": 2833, "HSE06": 2810}, "principal_values_MHz": {"r²SCAN": [2688, 2691, 2899], "LAK": [2759, 2760, 2981], "HSE06": [2737, 2739, 2954]}}, {"nucleus": "¹⁷O of atom 128", "neighbours_(and_how_many_O_each_metal_has)": "Ga at 1.84 Å (4 O), Ga at 1.89 Å (3 O), In at 2.13 Å (6 O)", "from_the_defect_Å": 3.03, "in_the_perfect_film": "Ga at 1.84 Å (4 O), Ga at 1.87 Å (4 O), In at 2.14 Å (6 O)", "moved_from_there_Å": 0.07, "spin_in_s,_p_and_d": {"r²SCAN": "0.007 0.061 0.000", "LAK": "0.007 0.064 0.000", "HSE06": "0.008 0.060 0.000"}, "isotropic_coupling_MHz": {"r²SCAN": -66.0, "LAK": -67.7, "HSE06": -66.6}, "principal_values_MHz": {"r²SCAN": [-53.4, -53.7, -90.9], "LAK": [-55.5, -55.7, -92.1], "HSE06": [-53.9, -54.4, -91.6]}}, {"nucleus": "¹⁷O of atom 100", "neighbours_(and_how_many_O_each_metal_has)": "Ga at 1.88 Å (5 O), Ga at 1.89 Å (4 O), Ga at 1.90 Å (3 O)", "from_the_defect_Å": 2.93, "in_the_perfect_film": "Ga at 1.87 Å (5 O), Ga at 1.88 Å (4 O), Ga at 1.89 Å (4 O)", "moved_from_there_Å": 0.03, "spin_in_s,_p_and_d": {"r²SCAN": "0.007 0.038 0.000", "LAK": "0.007 0.042 0.000", "HSE06": "0.007 0.038 0.000"}, "isotropic_coupling_MHz": {"r²SCAN": -62.7, "LAK": -63.2, "HSE06": -63.1}, "principal_values_MHz": {"r²SCAN": [-54.5, -54.8, -78.8], "LAK": [-55.0, -55.1, -79.4], "HSE06": [-54.8, -55.2, -79.4]}}, {"nucleus": "⁶⁹Ga of atom 32", "neighbours": "O at 1.83, 1.86, 1.86 and 1.89 Å; nearest metal Ga at 2.82 Å", "from_the_defect_Å": 2.0, "in_the_perfect_film": "O at 1.85, 1.89, 1.90, 1.91 and 1.97 Å; nearest metal Ga at 2.88 Å", "moved_from_there_Å": 0.1, "spin_in_s,_p_and_d": {"r²SCAN": "0.006 0.011 0.009", "LAK": "0.004 0.009 0.009", "HSE06": "0.006 0.012 0.009"}, "isotropic_coupling_MHz": {"r²SCAN": 103, "LAK": 78, "HSE06": 98}, "principal_values_MHz": {"r²SCAN": [91, 94, 125], "LAK": [65, 68, 101], "HSE06": [85, 88, 120]}}, {"nucleus": "⁶⁹Ga of atom 37", "neighbours": "O at 1.86, 1.95, 2.00, 2.05, 2.08 and 2.10 Å; nearest metal Zn at 2.82 Å", "from_the_defect_Å": 4.76, "in_the_perfect_film": "O at 1.84, 1.90, 2.02, 2.05, 2.09 and 2.12 Å; nearest metal Ga at 2.83 Å", "moved_from_there_Å": 0.04, "spin_in_s,_p_and_d": {"r²SCAN": "0.004 0.003 0.001", "LAK": "0.004 0.003 0.001", "HSE06": "0.004 0.003 0.001"}, "isotropic_coupling_MHz": {"r²SCAN": 86.9, "LAK": 80.4, "HSE06": 79.2}, "principal_values_MHz": {"r²SCAN": [84.6, 84.7, 91.5], "LAK": [77.9, 77.9, 85.3], "HSE06": [76.9, 77.0, 83.7]}}, {"nucleus": "⁶⁹Ga of atom 52", "neighbours": "O at 1.87, 1.88, 1.90, 2.01 and 2.21 Å; nearest metal Ga at 3.08 Å", "from_the_defect_Å": 4.47, "in_the_perfect_film": "O at 1.87, 1.87, 1.90, 2.04 and 2.20 Å; nearest metal Ga at 3.01 Å", "moved_from_there_Å": 0.05, "spin_in_s,_p_and_d": {"r²SCAN": "0.004 0.002 0.001", "LAK": "0.004 0.002 0.001", "HSE06": "0.004 0.002 0.001"}, "isotropic_coupling_MHz": {"r²SCAN": 85.1, "LAK": 77.6, "HSE06": 75.0}, "principal_values_MHz": {"r²SCAN": [83.0, 83.6, 88.6], "LAK": [75.3, 75.9, 81.5], "HSE06": [73.0, 73.6, 78.6]}}], "ESR_pattern's_standard_deviation_mT": {"whole": {"r²SCAN": 110.7, "LAK": 113.5, "HSE06": 112.6}, "without_the_nucleus_that_adds_most": {"r²SCAN": 9.1, "LAK": 7.3, "HSE06": 7.6}}, "run_times": ["r²SCAN single point with spin, and hyperfine couplings, in VASP (173 atoms): 1,517 s on 16 vCPUs (Intel Xeon).", "LAK single point with spin, and hyperfine couplings, in VASP (173 atoms): 4,277 s on 16 vCPUs (AMD EPYC).", "HSE06 single point with spin, and hyperfine couplings, in VASP (173 atoms): 4,282 s on 32 vCPUs (AMD EPYC)."]}